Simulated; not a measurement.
{"formula": "CaAu4Zn2", "space_group": "I4/mmm", "property": "relaxed structure and formation energy", "method": {"name": "r²SCAN", "program": "dft", "known_error": "On alloys and other crystals with few anions or none in our tests, it missed measured formation enthalpies by 0.05 eV per atom and volumes by 1.5% on average. Its competing phases and elements may have used one too. Put on one zero, their energies agreed within 0.13 meV per atom in nine of ten, but about one magnetic run in fifty ended in another state."}, "notes": ["A learned potential took the relaxation's first steps, and DFT finished it. No distortion of lower symmetry was looked for, except any that an order of spins or orbitals brings, so the crystal may be unstable against one.", "The values with spin–orbit coupling rest on a further run, with no atom moved. All the others leave it out.", "The hull is built from a list of measured and predicted phases of these elements, in the same method. Most of those were relaxed by a learned potential and then loosely by DFT, which in a few left the potential's cell as it was.", "In our tests the cohesive energies of 22 transition metals missed by 0.4 eV per atom on average, and a compound carries its elements' errors in proportion.", "The states at the Fermi level are averaged over about 0.1 eV.", "The formation energy is relative to fcc Ca, fcc Au and hcp Zn.", "Our list of phases has no other structure of this formula, so none was compared."], "values": {"formation_energy_eV_per_atom": -0.497, "energy_above_hull_meV_per_atom": 0, "cohesive_energy_eV_per_atom": 3.17, "band_gap_eV": 0.0, "states_at_fermi_level_per_eV_per_atom": 0.29, "unenhanced_sommerfeld_coefficient_mJ_per_K2_per_mol_of_atoms": 0.69, "density_g_per_cm3": 12.46, "volume_Å3_per_atom": 18.25, "magnetic_order": "none", "formation_energy_with_spin_orbit_eV_per_atom": -0.503, "band_gap_with_spin_orbit_eV": 0.0, "states_at_fermi_level_with_spin_orbit_per_eV_per_atom": 0.3, "dimensions_of_bonding": 3, "is_polar": false, "nearest_neighbours_Å": {"Zn–Zn": 2.65, "Au–Au": 2.78, "Ca–Au": 2.94}, "neighbours": {"Ca": "12 Au (4 at 2.94 and 8 at 3.30 Å)", "Au": "4 Au (2 at 2.78 and 2 at 2.82 Å), 4 Zn at 2.83 Å and 3 Ca (1 at 2.94 and 2 at 3.30 Å)", "Zn": "2 Zn at 2.65 Å and 8 Au at 2.83 Å"}, "shortest_distances_of_other_pairs_Å": {"Ca–Zn": 3.71}, "lowest_mixture_of_other_formulas": [{"formula": "Ca2Au6Zn3", "space_group": "R-3c", "share_of_atoms": 0.524, "formation_energy_eV_per_atom": -0.567, "structure_is_by_analogy": true}, {"formula": "Ca2Au9Zn3", "space_group": "C2/c", "share_of_atoms": 0.333, "formation_energy_eV_per_atom": -0.488, "structure_is_from": "Alexandria"}, {"formula": "AuZn", "space_group": "P2_13", "share_of_atoms": 0.143, "formation_energy_eV_per_atom": -0.232, "structure_is_by_analogy": true}], "energy_above_that_mixture_meV_per_atom": -4}, "structure": {"cell": {"a": 6.94, "c": 5.306}, "sites": [["Ca", "2a", 0, 0, 0], ["Au", "8h", 0.2994, 0.2994, 0], ["Zn", "4d", 0, 0.5, 0.25]], "relaxed_in": "r²SCAN", "before_relaxation": {"source": "a calculated one, made by putting other elements into a structure from the Materials Project or the Crystallography Open Database and relaxing it with the learned potential PET-OMat", "space_group": "I4/mmm", "cell": {"a": 7.024, "c": 5.354}, "sites": [["Ca", "2a", 0, 0, 0], ["Au", "8h", 0.2995, 0.2995, 0], ["Zn", "4d", 0, 0.5, 0.25]]}}, "notes_on_the_results": {"notes": ["The AuZn in the mixture lies 10 meV per atom below a measured form, which is in space group Pm-3m (COD 1510322).", "The relaxed crystal is itself among the listed phases, one built by analogy with a form of CaAu₄Cd₂.", "No lower state came from starting with parallel spins.", "Its electrons could fill whole bands, but these overlap the next by at least 1.81 eV."]}, "run_times": {"relaxation_and_ground_state": ["r²SCAN single point, 5 runs (7 atoms): from 7 s (256 k-points, light settings) to 16 s (720 k-points) on 4 vCPUs (AMD EPYC), summing to 52 s.", "r²SCAN relaxation (7 atoms, 7×7×7 k-mesh, 4 steps): 15 s on 4 vCPUs (AMD EPYC).", "r²SCAN single point with band energies (7 atoms, 320 k-points, bands at 216 k-points): 22 s on 4 vCPUs (AMD EPYC).", "r²SCAN single point with density of states (7 atoms, 6×6×6 k-mesh, 12×12×12 k-mesh for the density of states): 18 s on 4 vCPUs (AMD EPYC).", "r²SCAN+SOC single point with density of states (7 atoms, 6×6×6 k-mesh, 12×12×12 k-mesh for the density of states): 20 s on 16 vCPUs (AMD EPYC).", "Together these used 12 vCPU-minutes."]}}